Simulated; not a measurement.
{"property": "core-level binding energies and their shifts (XPS)", "surface": "TiN(111), with a full layer of O in the places of the next N, and H on one O in three", "species": "NH2 (amino radical), after a reaction on the surface. It has become NH3 (with H from the slab, with no bond to the surface). Within the slab 1 O–H bond opened.", "structure_from": "r²SCAN+rVV10 in our DFT code relaxed it, after a search with a learned potential. That search was for the whole adsorbate and met this product on the way, so other products may lie lower, and the barrier to it wasn't calculated. In that functional it lies at -3.47 eV from the clean slab and the free adsorbate.", "series": ["Core levels of the products of the adsorption of NHx on TiN(111), with a full layer of O in the places of the next N, and H on one O in three, changing the number of H", "Core levels of the products of the adsorption of the radicals CH3, NH2, OH and F on TiN(111), with a full layer of O in the places of the next N, and H on one O in three, changing the element", "Core levels of the products of the adsorption of NH2 on the metals, nitrides and oxides that meet in selective deposition, changing the surface", "Core levels of the products of the adsorption of NH2 on TiN(111), changing how the surface is ended"], "slab": "The slab was cut from the bulk crystal, with 7 atomic layers, of which 4 are Ti. The lowest 3 are held at the bulk's places. A held layer of O covers its back. Here its cell has 48 Ti, 37 N, 24 O and 6 H in all, on 0.93 nm², which makes 1.08 of the added species per nm². The full, ordered layer is an idealised ending.", "definition": "A binding energy is the energy that takes one electron out of that atom's core shell, with the other electrons relaxed and the nuclei held, as in the main line of an X-ray photoelectron spectrum (XPS). It counts from the Fermi level. For a shift from a gas, the clean face's work function is added. A shift is this line less the other, so that a positive one is a higher binding energy. Its initial-state part is the change in the depth of the shell's Kohn–Sham level without a hole, and its final-state part is the rest, which is negative where the hole is better screened. Satellites, multiplets and vibrations are left out.", "method": "Plane-wave PAW DFT in VASP 6.6.1, in r²SCAN, RPBE and PBEsol, all on that one structure, with a cutoff of 450 eV, real-space projectors, Gaussian smearing of 0.15 eV, a shifted 3×3 mesh, and the Coulomb kernel cut off across the vacuum. The PAW files are Ti_sv, N_GW, O and H. Each energy is the difference of two self-consistent total energies, with and without the hole (ΔSCF). The hole is spherical and has no spin, and the rest of the core is frozen. The runs have no spin. The electron goes to the Fermi level. Our own classical correction, for a charge and its mirror image with the calculated dipole, takes out the repulsion of the hole's periodic images. Charges are Bader's, from critic2, and count the hole's own. They're only a rough guide to a shift, since a hole makes its atom's basin swell, and the border between two atoms of one element moves easily. So a species' gain of Bader electrons overstates what the hole draws from the slab, most of all where its atom is bonded to the surface. A bond here is a distance within about 0.4 Å of the sum of two covalent radii.", "scale": "The calculation gives only differences, so each functional is made to match one measured line of each element, which no shift depends on: N 1s at 405.52 eV in NH3 gas (as given by Jana and Herbert, 2023); O 1s at 539.9 eV in H2O gas (as given by Ozaki et al., 2016); Ti 2p3/2 at 453.8 eV from the Fermi level in titanium (as given by the X-Ray Data Booklet).", "known_errors": "Our lab check was on faces of metals, clean and with atoms or small molecules. r²SCAN missed 19 measured shifts of the substrate's own top atoms by 0.07 eV on average, or 20% of their mean size (RPBE by 0.06 eV and PBEsol by 0.06 eV), and by 0.1 at most, and had the right sign in 15 of the 15 of 0.2 eV or more. It missed 34 binding energies by 0.20 eV on average, or 0.05% (RPBE by 0.26 eV and PBEsol by 0.27 eV), and by 0.7 at most. In a change of those from one species or surface to another it missed by 0.29 eV, or 23% of the changes' mean size. That met our own marks. It had no case like this one, with such a species on this sort of substrate, so these values' errors may be larger. The scale of Ti is set in a metallic crystal, and carries over to other materials less well. On such scales r²SCAN's binding energies of gases were off from measurements by -0.1 to +0.1 eV for Sn, -1.2 to -0.3 eV for Ti, -1.1 to -0.3 eV for Cr, +0.3 to +0.4 eV for Fe and +0.2 to +0.9 eV for Co (at most 0.3%), and no other element was tested. A distance between such a line and another element's has that error too, and shifts between like compounds should be surer. On the molecules by which we chose the PAW files, r²SCAN's shifts differed on average from those of all-electron PySCF, whose whole core relaxes, by 0.04 eV for N (1%; 8 molecules; 0.02 eV in the final-state part alone), 0.03 eV for O (2%; 8 molecules; 0.05 eV in the final-state part alone) and 0.09 eV for Ti (3%; 3 molecules; 0.10 eV in the final-state part alone). In tests on Al, Cu or Ru, a line moved by 0.02 eV on average and 0.07 at most with the holes twice as far apart, at the same coverage (6 holes, in PBEsol); by 0.01 eV on average and 0.02 at most with a finer k-mesh (6 holes, in PBEsol); by 0.04 eV on average and 0.14 at most with a cutoff of 600 eV and exact projectors (6 holes, in r²SCAN). At the top of a tall species the holes' distance moved one by 0.11 eV. No thicker slab of a metal was tested. No shift of a surface species from a free molecule was checked against measurements, and such a one also has the error of the face's vacuum level. The lines are for this coverage, and include the field of the species in the other cells. In three PBEsol tests outside metals, a quarter of the coverage moved a line by 0.14 to 0.37 eV, or 14 to 27% of the species' change to the vacuum level. A line also depends on its structure: bonds 0.02 Å shorter moved one molecule's Hf 4f by 0.22 eV.", "substrate": {"about": "Its own lines are of a hole in a supercell of 128 atoms of the bulk crystal, at the slab's calculated lattice. The scales' crystals have lattices of their own, so even a pure metal's line can differ a little from the one that sets its scale.", "binding_energy_eV": {"Ti 2p3/2": {"r²SCAN": 454.73, "RPBE": 454.75, "PBEsol": 454.76}, "N 1s": {"r²SCAN": 397.22, "RPBE": 397.22, "PBEsol": 397.43}}, "clean_face's_work_function_eV": {"r²SCAN": 3.48, "RPBE": 3.35, "PBEsol": 3.56}, "work_function_with_the_species_in_r²SCAN_eV": 3.24}, "lines": [{"line": "N 1s", "atom": "N1", "which_is": "N in NH3 (which has no bond to the surface), bonded to 3 H", "atoms_like_it_with_itself": 1, "bond_lengths_ang": {"H": [1.01, 1.02, 1.02]}, "hydrogen_bonds": ["accepted from O, 1.50 Å from the H"], "height_over_the_clean_face's_outermost_heavy_atom_ang": 2.2, "doubt": "The hole draws much of an electron from the slab, although its species has no bond to the surface. That state may be weak in a spectrum, whose main line would then lie higher.", "binding_energy_eV": {"r²SCAN": 400.84, "RPBE": 400.65, "PBEsol": 400.65}, "shifts": [{"from": "the substrate's own line", "eV": {"r²SCAN": 3.62, "RPBE": 3.43, "PBEsol": 3.21}, "initial-state_part_in_r²SCAN_eV": 0.58, "final-state_part_in_r²SCAN_eV": 3.04}, {"from": "free NH3's N bonded to 3 H", "eV": {"r²SCAN": -1.2, "RPBE": -1.52, "PBEsol": -1.32}, "initial-state_part_in_r²SCAN_eV": 1.08, "final-state_part_in_r²SCAN_eV": -2.28}], "in_r²SCAN": {"bader_charge_without_and_with_the_hole_e": [-1.25, -1.47], "species'_gain_of_bader_electrons_with_the_hole": 0.57, "correction_for_the_hole's_images_already_included_eV": -0.02}}, {"line": "O 1s", "atom": "O2", "which_is": "surface O bonded to 3 Ti", "atoms_like_it_with_itself": 1, "bond_lengths_ang": {"Ti": [1.96, 1.97, 1.97]}, "height_over_the_clean_face's_outermost_heavy_atom_ang": -0.1, "binding_energy_eV": {"r²SCAN": 530.08, "RPBE": 529.97, "PBEsol": 530.15}, "in_r²SCAN": {"bader_charge_without_and_with_the_hole_e": [-1.19, -0.79], "correction_for_the_hole's_images_already_included_eV": 0.0}}], "agreement_of_the_functionals": {"shifts_whose_sign_they_agree_on": 2, "shifts_whose_sign_they_disagree_on": 0, "their_mean_span": "0.37 eV, or 15% of the shifts' mean size"}, "clean_face's_top_atoms'_binding_energies_in_r²SCAN_eV": ["O bonded to H and 3 Ti, 0.0 Å deep: 532.67", "N bonded to 6 Ti, 2.3 Å deep: 397.35", "O bonded to 3 Ti, 0.1 Å deep: 530.14"], "structure": {"about": "In Å, with z along the outward normal. The atoms with lines are numbered, and the rest of the species and the slab's nearest atoms follow.", "cell_ang": [[10.347, 0.0, 0.0], [-5.174, 8.961, 0.0], [0.0, 0.0, 23.0]], "atoms": ["N1 0.00 0.00 0.00", "O2 -6.42 0.00 -2.30", "H 0.61 0.80 -0.15", "H 0.58 -0.83 -0.13", "H -0.36 0.02 0.94", "H -0.89 0.00 -1.20", "Ti -5.54 -1.48 -3.22", "Ti -8.15 0.02 -3.25", "Ti -5.55 1.51 -3.23", "O -9.01 1.49 -2.28", "O -9.01 -1.48 -2.28", "O -1.23 0.01 -2.21", "N -7.27 1.50 -4.49", "N -4.69 0.01 -4.48", "N -7.27 -1.48 -4.49", "O -6.42 -2.98 -2.29", "O -6.42 2.99 -2.29", "O -3.83 -1.50 -2.29", "O -3.84 1.51 -2.29", "Ti -10.71 1.55 -3.31", "Ti -6.42 0.01 -5.70", "Ti -10.70 -1.53 -3.32", "Ti -8.11 -2.90 -3.30", "Ti -8.11 2.93 -3.31", "Ti -3.01 0.01 -3.28", "O -11.59 -2.98 -2.29", "O -11.59 2.99 -2.29"]}, "run_times": ["the ground state of a slab in VASP, in PBEsol and then RPBE and then r²SCAN (115 atoms): 1,703 s on 16 vCPUs (AMD EPYC).", "a core hole of a slab in VASP, in PBEsol and then RPBE and then r²SCAN, 2 runs (115 atoms): 3,002 to 3,194 s each on 16 vCPUs (AMD EPYC)."]}